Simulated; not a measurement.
{"formula": "CaAgAu2", "space_group": "P4/mmm", "property": "relaxed structure and formation energy", "method": {"name": "r²SCAN", "program": "dft", "known_error": "On alloys and other crystals with few anions or none in our tests, it missed measured formation enthalpies by 0.05 eV per atom and volumes by 1.5% on average. Its competing phases and elements may have used any of our builds. Put on one zero, their energies agreed within 0.13 meV per atom in nine of ten, but about one magnetic run in fifty ended in another state."}, "notes": ["A learned potential took the relaxation's first steps, and DFT finished it. No distortion of lower symmetry was looked for, except any that an order of spins or orbitals brings, so the crystal may be unstable against one.", "The values with spin–orbit coupling rest on a further run, with no atom moved. All the others leave it out.", "The hull is built from a list of measured and predicted phases of these elements, in the same method. Most of those were relaxed by a learned potential and then loosely by DFT, which in a few left the potential's cell as it was.", "In our tests the cohesive energies of 22 transition metals missed by 0.4 eV per atom on average, and a compound carries its elements' errors in proportion.", "The states at the Fermi level are averaged over about 0.1 eV.", "The formation energy is relative to fcc Ca, fcc Ag and fcc Au.", "Our list of phases has no other structure of this formula, so none was compared."], "values": {"formation_energy_eV_per_atom": -0.492, "energy_above_hull_meV_per_atom": 81, "cohesive_energy_eV_per_atom": 3.44, "band_gap_eV": 0.0, "states_at_fermi_level_per_eV_per_atom": 0.27, "unenhanced_sommerfeld_coefficient_mJ_per_K2_per_mol_of_atoms": 0.63, "density_g_per_cm3": 11.07, "volume_Å3_per_atom": 20.32, "magnetic_order": "none", "formation_energy_with_spin_orbit_eV_per_atom": -0.482, "band_gap_with_spin_orbit_eV": 0.0, "states_at_fermi_level_with_spin_orbit_per_eV_per_atom": 0.28, "dimensions_of_bonding": 3, "is_polar": false, "nearest_neighbours_Å": {"Au–Au": 2.86, "Ag–Au": 2.91, "Ca–Au": 3.07}, "neighbours": {"Ca": "8 Au at 3.07 Å, 2 Ag at 3.16 Å and 4 Ca at 3.59 Å", "Ag": "8 Au at 2.91 Å and 2 Ca at 3.16 Å", "Au": "2 Au at 2.86 and 3.46 Å, 4 Ag at 2.91 Å and 4 Ca at 3.07 Å"}, "shortest_distances_of_other_pairs_Å": {"Ag–Ag": 3.59}, "lowest_mixture_of_other_formulas": [{"formula": "CaAu2", "space_group": "Imma", "share_of_atoms": 0.75, "formation_energy_eV_per_atom": -0.763, "structure_is_from": "the Materials Project"}, {"formula": "Ag", "share_of_atoms": 0.25}], "energy_above_that_mixture_meV_per_atom": 81}, "structure": {"cell": {"a": 3.589, "c": 6.312}, "sites": [["Ca", "1a", 0, 0, 0], ["Ag", "1b", 0, 0, 0.5], ["Au", "2h", 0.5, 0.5, 0.2738]], "relaxed_in": "r²SCAN", "before_relaxation": {"source": "a calculated one from the Alexandria database", "space_group": "P4/mmm", "cell": {"a": 3.62, "c": 6.369}, "sites": [["Ca", "1a", 0, 0, 0], ["Ag", "1b", 0, 0, 0.5], ["Au", "2h", 0.5, 0.5, 0.271]]}}, "notes_on_the_results": {"notes": ["No lower state came from starting with parallel spins."]}, "run_times": {"relaxation_and_ground_state": ["The learned potential PET-MAD, first guess at the structure, which DFT may not use (4 atoms): 16 s on 4 vCPUs (AMD EPYC).", "r²SCAN single point, 4 runs (4 atoms): from 4 s (384 k-points, light settings) to 9 s (384 k-points, spin-polarised, light settings) on 4 vCPUs (Intel Xeon), summing to 29 s.", "r²SCAN relaxation (4 atoms, 486 k-points, 6 steps): 14 s on 4 vCPUs (Intel Xeon).", "r²SCAN relaxation (4 atoms, 2,592 k-points, 6 steps): 16 s on 16 vCPUs (Intel Xeon).", "r²SCAN single point with band energies (4 atoms, 512 k-points, bands at 242 k-points): 11 s on 4 vCPUs (Intel Xeon).", "r²SCAN single point with density of states (4 atoms, 1,728 k-points): 20 s on 4 vCPUs (Intel Xeon).", "r²SCAN+SOC single point with density of states (4 atoms, 1,728 k-points): 9 s on 16 vCPUs (AMD EPYC).", "Together these used 13 vCPU-minutes."]}}